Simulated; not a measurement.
{"formula": "BaSrHfZrO6", "space_group": "P2_1", "property": "spontaneous polarisation and its reversal", "method": {"name": "r²SCAN, by the Berry phase along a path from a relaxed non-polar structure, at 0 K", "program": "The DFT code, with our own scripts for that structure, the path, the branch and the barrier", "known_error": "In our tests on 22 ferroelectric phases, the polarisation at 0 K was typically 28% from the one measured at finite temperature and usually too high, by half or more in all five with barriers under 5 meV per atom. At worst it was 6.6 times the measured one in SrBi₂Ta₂O₉ and 3.5 times in Sn₂P₂S₆, or 1.9 and 2.3 times other published values, which we took up only after seeing those misses. No measurement tests the barrier or the field."}, "notes": ["The polarisation is the change from the reference, a non-polar structure halfway to the reversed crystal, on the one branch that the Berry phase follows over 5 points of a path from there to the crystal, which are interpolated and not relaxed. It is the charge that this route carries, and one that moves other atoms, or turns whole molecules, can give another size or the opposite sign.", "The reference was relaxed with its symmetry held, and is given with its own axes, origin and order of sites.", "The shifts of the crystal's sites run from the reference to the crystal, and are measured from the mean of the O atoms.", "Of three far references that were found, DFT was given only the one that a learned potential, PET-OMat, chose after relaxing each itself. No value here is the potential's.", "References were sought only in the crystal's primitive cell. An antipolar order that needs a larger cell wasn't tried, and could lie far lower, even below the crystal.", "The values leave out spin–orbit coupling.", "The remaining notes are on the crystal's structure and ground state.", "The gap in r²SCAN is typically 20 to 30% too narrow, by our tests."], "caution": "Some of these results are doubtful; see the notes after them.", "structure": {"cell": {"a": 5.881, "b": 5.869, "c": 8.274, "beta": 90.02}, "sites": [["Ba", "2a", 0.2453, 0, 0.0001], ["Sr", "2a", 0.2508, 0.9831, 0.4999], ["Hf", "2a", 0.2495, 0.4947, 0.2545], ["Zr", "2a", 0.2494, 0.4946, 0.7454], ["O", "2a", 0.0105, 0.7582, 0.7702], ["O", "2a", 0.0123, 0.7567, 0.2298], ["O", "2a", 0.186, 0.504, 0.4993], ["O", "2a", 0.293, 0.4949, 0.0012], ["O", "2a", 0.4876, 0.2353, 0.286], ["O", "2a", 0.4898, 0.2335, 0.714]], "relaxed_in": "r²SCAN", "starting_structure": "a calculated one from the Materials Project"}, "values": {"spontaneous_polarisation_μC_per_cm2": 3.2, "switching_barrier_upper_bound_meV_per_atom": 0.1, "polar_well_depth_upper_bound_meV_per_atom": 0.1, "ideal_switching_field_upper_bound_MV_per_cm": null, "its_components_along_the_axes_μC_per_cm2": {"b": -3.2}, "quanta_between_branches_μC_per_cm2": {"b": 32.9}, "shifts_along_the_polarisation_Å": {"Ba": -0.02, "Sr": 0.08, "Hf": 0.01, "Zr": 0.01, "O1": -0.06, "O2": -0.06, "O3": -0.04, "O4": 0.01, "O5": 0.07, "O6": 0.07}, "reference_band_gap_eV": 4.17, "reference_energy_above_the_crystal_meV_per_atom": 0.1, "reference_structure": {"space_group": "P2_1/m", "cell": {"a": 5.885, "b": 5.869, "c": 8.269, "beta": 90.02}, "sites": [["Ba", "2e", 0.2451, 0.25, 0.0001], ["Sr", "2e", 0.2513, 0.25, 0.4999], ["Hf", "2e", 0.7505, 0.25, 0.7455], ["Zr", "2e", 0.7506, 0.25, 0.2546], ["O", "2e", 0.7056, 0.25, 0.9988], ["O", "2e", 0.8155, 0.25, 0.5007], ["O", "4f", 0.0009, 0.5008, 0.2288], ["O", "4f", 0.4989, 0.5009, 0.2868]]}}, "ground_state": {"method": "r²SCAN", "program": "dft", "energy_above_hull_meV_per_atom": 12, "magnetic_order": "none"}, "notes_on_the_results": {"notes": ["The energy hardly changes along the path, so the calculation can't tell whether the crystal is polar at all.", "No switching field is given, since the path doesn't rise clearly above the crystal.", "The path has a gap at every point that was calculated.", "The search went on to far references, which take a large shear, or a shift of over 1.2 Å for some atom or 0.56 Å as a root mean square. Their paths' values are printed only for comparison, since a real crystal may well not switch by so long a route.", "A far one, in space group C222_1, lies 328 meV per atom above the crystal. Its unrelaxed path's barrier is 328 meV per atom, and it carries 36.1 μC/cm².", "The remaining notes are on the crystal's structure and ground state.", "An estimate puts this formula's other structure higher. It rests on a stored DFT result in the DFT code's r²SCAN+rVV10, shifted by a fit to the scale of the DFT code's r²SCAN. Only the shift depends on a structure that a learned potential relaxed."]}, "run_times": {"this_property": ["r²SCAN relaxation, 3 runs (20 atoms, 36 k-points): from 7 s (4 steps) to 24 s (12 steps) on 16 vCPUs (AMD EPYC), summing to 40 s.", "r²SCAN single point, 2 runs (20 atoms): 14 s (160 k-points) and 17 s (150 k-points) on 16 vCPUs (AMD EPYC).", "r²SCAN single point with band energies, 3 runs (20 atoms, 36 k-points): from 9 s (bands at 31 k-points) to 20 s (bands at 74 k-points) on 16 vCPUs (AMD EPYC), summing to 46 s.", "r²SCAN single point with band energies, 2 runs (20 atoms, 36 k-points): 21 s (bands at 15 k-points) and 40 s (bands at 20 k-points) on 4 vCPUs (AMD EPYC).", "r²SCAN single point with Berry-phase polarisation, 6 runs (20 atoms): from 29 s to 40 s (both of those: 75 k-points) on 4 vCPUs (AMD EPYC), summing to 3.7 min.", "r²SCAN single point with Berry-phase polarisation, 10 runs (20 atoms, 5×5×5 k-mesh): 11 to 21 s each on 16 vCPUs (AMD EPYC), summing to 3.0 min.", "The learned potential PET-OMat, screening of polarisation-switching paths (20 atoms, 3 paths): 26 s on 4 vCPUs (AMD EPYC).", "Together these used 99 vCPU-minutes."]}}